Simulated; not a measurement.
{"material": "Sr(111) on Ta₂B(101) (CuAl₂ structure)", "family": "metal films on borides", "design": {"metal": "Sr(111)", "substrate": "Ta2B(101)"}, "interface": "Sr(111) on Ta₂B(101) (CuAl₂ structure)", "metal_structure": "fcc", "model": "A clean film on a clean face, at 0 K. It is strained to a common cell with at least six of its atoms to a layer, and never to a smaller one or a multiple of that, even where the two lattices match, so it usually meets the face at many different sites. The work of adhesion is the work to part them, or twice the metal's surface energy if that is less. The contact angle follows from it by the Young–Dupré equation.", "method": "r²SCAN+rVV10 with PAW at 450 eV, in the DFT code. The learned potential PET-MAD searched for the face's reconstruction and the film's placing, and DFT relaxed the lowest that it found, with the ceramic's lower half held and the film's outer layers rigid. There is no dipole correction. Each material's crystal and surface energy, and an insulator's band edges, were calculated once beforehand, and aren't among this design's timed runs.", "check_against_measurements": {"summary": "The work of adhesion was compared with published wetting, mostly read at second hand (Samsonov 1973, Passerone 2006 and 2007, and others). Nearly all is of liquid drops, whose works were divided by 0.78, the median ratio of the liquids' measured tensions to the calculated surface energies. On 18 pairs, changes were 1.21 J/m² off, against 1.36 for predicting none. All 18 were calculated to wet fully, though 13 were measured at over 90°, perhaps on oxidised faces. Each value is then twice the metal's surface energy, whatever the substrate. With one disputed pair, Cu on TiB₂, the method is no better than predicting no change. The height is unchecked. Those pairs are all on TiB₂, ZrB₂ and HfB₂, so the other borides are unchecked, as are films of Sb, Bi and compounds.", "properties": {"work of adhesion": {"bar": "missed, with an error in a change of 1.21 J/m² where at most 0.45 was allowed, and 55% of signs right where 80% were needed", "least_change_taken_as_resolved": "1.3 J/m²"}}}, "work_of_adhesion_J_per_m2": 0.86, "work_to_part_J_per_m2": 2.04, "work_to_part_before_sides_relax_J_per_m2": 2.18, "work_to_part_by_PET_MAD_J_per_m2": 1.8, "given_back_as_sides_relax_J_per_m2": {"film": 0.11, "ceramic": 0.04}, "contact_angle_degrees": 0, "metal_surface_energy_J_per_m2": 0.43, "ceramic_surface_energy_mean_of_both_faces_J_per_m2": 3.65, "first_layer_above_highest_ceramic_atom_angstrom": 2.34, "first_layer_to_nearest_ceramic_atom": {"Sr–Ta": {"least_angstrom": 3.21, "mean_angstrom": 3.28, "film_atoms": 8, "film_atoms_near_the_least": 8, "near_means_within_angstrom": 0.35}, "Sr–B": {"least_angstrom": 2.85, "mean_angstrom": 3.2, "film_atoms": 8, "film_atoms_near_the_least": 5, "near_means_within_angstrom": 0.35}}, "in_the_top_angstrom_of_a_cell_of_the_bare_face": "2 Ta and 1 B", "area_angstrom2": 130.7, "film_principal_strains": [0.0154, 0.0098], "angle_as_laid_between_film_shortest_in_plane_bond_and_face_shortest_repeat_degrees": 7.6, "k_mesh": [4, 2, 1], "crystals": ["Ta₂B is indexed in I4/mcm, with a = 5.775 Å, c = 4.853 Å, as DFT relaxed it. It started from the Crystallography Open Database's entry 1511330, which PET-MAD relaxed first."], "structure_relaxed_by_PET_MAD": {"cell_angstrom": [[-5.989, 4.586, 0.0], [-10.532, -13.757, 0.0], [0.0, 0.0, 33.816]], "elements": ["Ta", "Ta", "Ta", "Ta", "Ta", "Ta", "B", "B", "B", "B", "B", "B", "Ta", "Ta", "Ta", "Ta", "Ta", "Ta", "Ta", "Ta", "Ta", "Ta", "Ta", "Ta", "B", "B", "B", "B", "B", "B", "Ta", "Ta", "Ta", "Ta", "Ta", "Ta", "Ta", "Ta", "Ta", "Ta", "Ta", "Ta", "B", "B", "B", "B", "B", "B", "Ta", "Ta", "Ta", "Ta", "Ta", "Ta", "Ta", "Ta", "Ta", "Ta", "Ta", "Ta", "B", "B", "B", "B", "B", "B", "Ta", "Ta", "Ta", "Ta", "Ta", "Ta", "Ta", "Ta", "Ta", "Ta", "Ta", "Ta", "B", "B", "B", "B", "B", "B", "Ta", "Ta", "Ta", "Ta", "Ta", "Ta", "Ta", "Ta", "Ta", "Ta", "Ta", "Ta", "B", "B", "B", "B", "B", "B", "Ta", "Ta", "Ta", "Ta", "Ta", "Ta", "Sr", "Sr", "Sr", "Sr", "Sr", "Sr", "Sr", "Sr", "Sr", "Sr", "Sr", "Sr", "Sr", "Sr", "Sr", "Sr", "Sr", "Sr", "Sr", "Sr", "Sr", "Sr", "Sr", "Sr", "Sr", "Sr", "Sr", "Sr", "Sr", "Sr", "Sr", "Sr"], "positions_angstrom": [[-9.033, -5.217, 5.5], [-4.283, -5.217, 5.5], [-5.522, -0.632, 5.5], [-0.772, -0.632, 5.5], [-12.544, -9.803, 5.5], [-7.794, -9.803, 5.5], [-11.476, -5.734, 5.976], [-6.726, -5.734, 5.976], [-7.966, -1.148, 5.976], [-3.216, -1.148, 5.976], [-14.987, -10.319, 5.976], [-10.237, -10.319, 5.976], [-10.212, -7.999, 6.018], [-11.451, -3.413, 6.018], [-6.701, -3.413, 6.018], [-7.94, 1.172, 6.018], [-3.19, 1.172, 6.018], [-14.962, -7.999, 6.018], [-7.837, -7.416, 7.234], [-9.077, -2.831, 7.234], [-4.326, -2.831, 7.234], [-5.566, 1.755, 7.234], [-11.348, -12.002, 7.234], [-12.587, -7.416, 7.234], [-12.452, -5.0, 7.446], [-7.702, -5.0, 7.446], [-8.941, -0.414, 7.446], [-4.191, -0.414, 7.446], [-15.962, -9.586, 7.446], [-11.212, -9.586, 7.446], [-10.145, -5.488, 7.908], [-5.395, -5.488, 7.908], [-6.634, -0.902, 7.908], [-1.884, -0.902, 7.908], [-13.656, -10.073, 7.908], [-8.906, -10.073, 7.908], [-10.274, -7.954, 9.08], [-11.514, -3.369, 9.08], [-6.764, -3.369, 9.08], [-8.003, 1.217, 9.08], [-3.253, 1.217, 9.08], [-15.024, -7.954, 9.08], [-7.938, -8.463, 9.565], [-9.177, -3.878, 9.565], [-4.427, -3.878, 9.565], [-5.666, 0.708, 9.565], [-11.448, -13.049, 9.565], [-12.688, -8.463, 9.565], [-7.883, -6.087, 9.727], [-9.122, -1.502, 9.727], [-4.372, -1.502, 9.727], [-5.612, 3.084, 9.727], [-11.394, -10.673, 9.727], [-12.633, -6.087, 9.727], [-10.292, -5.54, 11.012], [-5.54, -5.538, 11.004], [-6.779, -0.951, 11.002], [-2.027, -0.947, 11.012], [-13.798, -10.122, 11.025], [-9.051, -10.127, 11.028], [-8.959, -7.73, 11.11], [-10.198, -3.144, 11.101], [-5.448, -3.142, 11.097], [-6.687, 1.446, 11.102], [-1.938, 1.45, 11.113], [-13.709, -7.725, 11.115], [-11.393, -8.201, 11.65], [-6.644, -8.202, 11.638], [-7.884, -3.612, 11.625], [-3.135, -3.61, 11.623], [-4.374, 0.977, 11.635], [-10.155, -12.779, 11.648], [-8.046, -6.082, 12.799], [-9.286, -1.495, 12.789], [-4.542, -1.494, 12.79], [-5.78, 3.089, 12.806], [-11.56, -10.669, 12.834], [-12.798, -6.084, 12.828], [-10.48, -6.564, 13.337], [-5.726, -6.554, 13.31], [-6.974, -1.973, 13.299], [-2.233, -1.978, 13.302], [-3.476, 2.603, 13.336], [-9.249, -11.156, 13.372], [-9.113, -8.73, 13.493], [-10.352, -4.134, 13.463], [-5.609, -4.13, 13.449], [-6.857, 0.448, 13.451], [-2.107, 0.449, 13.475], [-13.867, -8.725, 13.493], [-11.471, -8.161, 14.801], [-6.732, -8.132, 14.774], [-7.997, -3.552, 14.766], [-3.265, -3.564, 14.764], [-4.514, 0.998, 14.783], [-10.267, -12.778, 14.798], [-11.47, -5.793, 14.79], [-6.707, -5.79, 14.729], [-7.958, -1.218, 14.721], [-3.229, -1.228, 14.722], [-4.489, 3.35, 14.778], [-10.255, -10.413, 14.846], [-9.07, -6.302, 15.237], [-10.308, -1.745, 15.224], [-5.59, -1.788, 15.224], [-6.862, 2.792, 15.229], [-12.666, -10.904, 15.272], [-13.849, -6.282, 15.282], [-13.539, 4.264, 17.375], [-9.047, 3.851, 17.465], [-16.55, 0.221, 17.354], [-12.124, -0.104, 17.341], [-18.615, -3.205, 17.944], [-14.641, -3.842, 17.617], [-21.184, -6.193, 17.729], [-16.73, -6.966, 17.877], [-9.522, 0.879, 21.244], [-11.17, 4.858, 21.3], [-12.11, -2.59, 21.27], [-13.836, 1.452, 21.229], [-14.658, -6.064, 21.41], [-16.357, -2.035, 21.358], [-17.342, -9.5, 21.366], [-18.987, -5.524, 21.414], [-11.43, 2.313, 24.814], [-7.119, 1.74, 24.814], [-14.064, -1.126, 24.814], [-9.752, -1.7, 24.814], [-16.697, -4.566, 24.814], [-12.386, -5.139, 24.814], [-19.33, -8.005, 24.814], [-15.019, -8.578, 24.814], [-13.427, 3.841, 28.316], [-9.116, 3.268, 28.316], [-16.06, 0.402, 28.316], [-11.749, -0.171, 28.316], [-18.693, -3.037, 28.316], [-14.382, -3.61, 28.316], [-21.326, -6.476, 28.316], [-17.015, -7.05, 28.316]]}, "structure_relaxed_by_DFT": {"cell_angstrom": [[-5.989, 4.586, 0.0], [-10.532, -13.757, 0.0], [0.0, 0.0, 33.816]], "elements": ["Ta", "Ta", "Ta", "Ta", "Ta", "Ta", "B", "B", "B", "B", "B", "B", "Ta", "Ta", "Ta", "Ta", "Ta", "Ta", "Ta", "Ta", "Ta", "Ta", "Ta", "Ta", "B", "B", "B", "B", "B", "B", "Ta", "Ta", "Ta", "Ta", "Ta", "Ta", "Ta", "Ta", "Ta", "Ta", "Ta", "Ta", "B", "B", "B", "B", "B", "B", "Ta", "Ta", "Ta", "Ta", "Ta", "Ta", "Ta", "Ta", "Ta", "Ta", "Ta", "Ta", "B", "B", "B", "B", "B", "B", "Ta", "Ta", "Ta", "Ta", "Ta", "Ta", "Ta", "Ta", "Ta", "Ta", "Ta", "Ta", "B", "B", "B", "B", "B", "B", "Ta", "Ta", "Ta", "Ta", "Ta", "Ta", "Ta", "Ta", "Ta", "Ta", "Ta", "Ta", "B", "B", "B", "B", "B", "B", "Ta", "Ta", "Ta", "Ta", "Ta", "Ta", "Sr", "Sr", "Sr", "Sr", "Sr", "Sr", "Sr", "Sr", "Sr", "Sr", "Sr", "Sr", "Sr", "Sr", "Sr", "Sr", "Sr", "Sr", "Sr", "Sr", "Sr", "Sr", "Sr", "Sr", "Sr", "Sr", "Sr", "Sr", "Sr", "Sr", "Sr", "Sr"], "positions_angstrom": [[-9.033, -5.217, 5.5], [-4.283, -5.217, 5.5], [-5.522, -0.632, 5.5], [-0.772, -0.632, 5.5], [-12.544, -9.803, 5.5], [-7.794, -9.803, 5.5], [-11.476, -5.734, 5.976], [-6.726, -5.734, 5.976], [-7.966, -1.148, 5.976], [-3.216, -1.148, 5.976], [-14.987, -10.319, 5.976], [-10.237, -10.319, 5.976], [-10.212, -7.999, 6.018], [-11.451, -3.413, 6.018], [-6.701, -3.413, 6.018], [-7.94, 1.172, 6.018], [-3.19, 1.172, 6.018], [-14.962, -7.999, 6.018], [-7.837, -7.416, 7.234], [-9.077, -2.831, 7.234], [-4.326, -2.831, 7.234], [-5.566, 1.755, 7.234], [-11.348, -12.002, 7.234], [-12.587, -7.416, 7.234], [-12.452, -5.0, 7.446], [-7.702, -5.0, 7.446], [-8.941, -0.414, 7.446], [-4.191, -0.414, 7.446], [-15.962, -9.586, 7.446], [-11.212, -9.586, 7.446], [-10.145, -5.488, 7.908], [-5.395, -5.488, 7.908], [-6.634, -0.902, 7.908], [-1.884, -0.902, 7.908], [-13.656, -10.073, 7.908], [-8.906, -10.073, 7.908], [-10.274, -7.954, 9.08], [-11.514, -3.369, 9.08], [-6.764, -3.369, 9.08], [-8.003, 1.217, 9.08], [-3.253, 1.217, 9.08], [-15.024, -7.954, 9.08], [-7.938, -8.463, 9.565], [-9.177, -3.878, 9.565], [-4.427, -3.878, 9.565], [-5.666, 0.708, 9.565], [-11.448, -13.049, 9.565], [-12.688, -8.463, 9.565], [-7.883, -6.087, 9.727], [-9.122, -1.502, 9.727], [-4.372, -1.502, 9.727], [-5.612, 3.084, 9.727], [-11.394, -10.673, 9.727], [-12.633, -6.087, 9.727], [-10.286, -5.532, 10.996], [-5.535, -5.53, 10.989], [-6.776, -0.941, 10.988], [-2.025, -0.939, 10.993], [-13.796, -10.112, 11.005], [-9.048, -10.116, 11.004], [-8.985, -7.709, 11.13], [-10.223, -3.125, 11.12], [-5.473, -3.124, 11.114], [-6.712, 1.465, 11.117], [-1.962, 1.468, 11.131], [-13.734, -7.706, 11.137], [-11.41, -8.213, 11.625], [-6.66, -8.217, 11.617], [-7.901, -3.628, 11.608], [-3.154, -3.626, 11.606], [-4.393, 0.963, 11.613], [-10.171, -12.791, 11.625], [-8.011, -6.095, 12.782], [-9.256, -1.509, 12.775], [-4.514, -1.507, 12.774], [-5.75, 3.081, 12.786], [-11.523, -10.677, 12.81], [-12.76, -6.098, 12.803], [-10.467, -6.591, 13.295], [-5.71, -6.583, 13.275], [-6.957, -1.998, 13.268], [-2.223, -2.001, 13.263], [-3.465, 2.58, 13.285], [-9.241, -11.182, 13.309], [-9.09, -8.768, 13.48], [-10.336, -4.176, 13.457], [-5.596, -4.17, 13.44], [-6.841, 0.414, 13.436], [-2.093, 0.416, 13.455], [-13.85, -8.762, 13.485], [-11.451, -8.181, 14.755], [-6.721, -8.161, 14.726], [-7.986, -3.57, 14.722], [-3.247, -3.58, 14.716], [-4.489, 0.994, 14.743], [-10.248, -12.788, 14.747], [-11.456, -5.828, 14.753], [-6.688, -5.822, 14.702], [-7.937, -1.242, 14.692], [-3.211, -1.253, 14.691], [-4.47, 3.322, 14.733], [-10.238, -10.435, 14.8], [-9.055, -6.342, 15.21], [-10.294, -1.784, 15.213], [-5.569, -1.834, 15.208], [-6.852, 2.729, 15.201], [-12.653, -10.965, 15.228], [-13.847, -6.35, 15.23], [-13.526, 4.282, 17.37], [-9.031, 3.839, 17.487], [-16.564, 0.175, 17.352], [-12.139, -0.104, 17.355], [-18.632, -3.2, 17.89], [-14.694, -3.924, 17.551], [-21.188, -6.132, 17.685], [-16.785, -6.947, 17.848], [-9.526, 0.892, 21.122], [-11.168, 4.865, 21.208], [-12.098, -2.606, 21.156], [-13.829, 1.456, 21.127], [-14.654, -6.08, 21.3], [-16.344, -2.06, 21.254], [-17.34, -9.497, 21.273], [-18.987, -5.52, 21.307], [-11.435, 2.323, 24.731], [-7.124, 1.75, 24.731], [-14.068, -1.116, 24.731], [-9.757, -1.69, 24.731], [-16.701, -4.556, 24.731], [-12.39, -5.129, 24.731], [-19.334, -7.995, 24.731], [-15.023, -8.568, 24.731], [-13.431, 3.851, 28.233], [-9.12, 3.278, 28.233], [-16.064, 0.412, 28.233], [-11.753, -0.161, 28.233], [-18.697, -3.027, 28.233], [-14.386, -3.6, 28.233], [-21.33, -6.466, 28.233], [-17.019, -7.04, 28.233]]}, "work_of_adhesion_is_capped": "The calculated work to part is larger than the metal's own work of cohesion, so the work of adhesion is the latter. The work to part is the interface's, and a margin of under about 0.1 J/m² doesn't settle which would break first.", "run_times": ["search of a film's placings with PET-MAD (140 atoms): 165 s on 16 vCPUs (AMD EPYC).", "r²SCAN+rVV10 relaxation of a slab, 5 runs (32 to 140 atoms): 26 to 828 s each on 16 vCPUs (AMD EPYC, Intel Xeon)."]}